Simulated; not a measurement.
{"material": "amorphous SiO₂/largely crystalline HfO₂ with an oxide layer of 50% Mg and 50% Sc, at 10.9×10¹⁴ cations/cm²", "family": "thinner and thicker dipole layers between amorphous silica and largely crystalline hafnia", "design": {"dopant": "Sc", "codopant": "Mg", "share": 50, "cations": 12}, "added_cations_1e14_per_cm2": {"Mg": 5.44, "Sc": 5.44}, "method": "Learned potentials made this structure. NEP89 quenched the two films, and PET-MAD relaxed them, and then, with every mass set to 25 u, melted the middle of the stack at 5000 K, held it at 3200 K for 4.5 ps, cooled it to 1400 K in 9 ps and then to 100 K, and relaxed it. r²SCAN at 500 eV (PAW, Γ point, dipole correction) then relaxed it for up to 12 steps, towards 0.12 eV/Å. Atoms tagged 0 stayed where the potentials put them, and those tagged 2 moved as one body. The undoped stacks' and crystalline oxides' values were calculated beforehand in the DFT code, with the same PAW files. A threshold shift is the vacuum step of a blank, which is the same stack with a layer of HfO₂, less this stack's. The blank's layer has as many cations as this one. What HSE06 adds to the blank is taken from a blank with eight. No cell was tested for whether bonds still join the silica to the hafnia.", "check_against_measurements": "At this dose the method failed its check. With La, Al and Y, mean shifts from the blank were 0.37 V off, where predicting no shift gives 0.29, though the three came out in the measured order. From the stack with no layer, which wasn't the check's zero, they were 0.20 V off. The measured values were interpolated or scaled from other doses, and the other elements and quantities are unchecked at this one. Measured with Mg alone, in other stacks: −0.2 V (Ritzenthaler et al., ICICDT 2015) and −0.5 V (Sato et al., VLSI Symposium 2008), both at unknown doses. Measured with Sc alone, in other stacks: −0.05 V for a whole film of its oxide, with fixed charge taken out (Adachi et al., ECS Transactions 11(4), 157, 2007).", "limits": "There is no silicon channel, gate metal or fixed charge, and the layer was put at the interface by hand. The potentials have no explicit long-range electrostatics. PET-MAD's energies favour large dipoles more than r²SCAN's do, so it probably exaggerates differences between layers. The slab's free faces can set its gap. The melt's height is fixed by an assumed volume for each oxide, which the added thickness mostly repeats.", "note": "This is one small glass. Its step scatters from glass to glass by 0.6 to 1.2 V, depending on the layer, so only the mean of many is a prediction. A state's shares are as the DFT code divides it among the atoms, and another division would give other shares.", "zero_of_the_shifts": "The blank only adds HfO₂ to HfO₂, which should shift nothing, yet its vacuum step lies 0.41 ± 0.05 V from that of the stack with no layer, for an unknown cause. So the zero of these shifts is unsure by about that much, and those from the blank were mostly more negative than the measured ones.", "threshold_shift_of_all_cells_V": {"mean": -0.558, "standard_error": 0.078, "cells": 127, "mean_from_the_stack_with_no_layer": -0.146}, "r2SCAN": {"vacuum_step_hafnia_less_silica_eV": -1.753, "slab_gap_eV": 4.18, "highest_filled_state_shares": {"O": 0.94, "Si": 0.04, "Hf": 0.0, "Sc": 0.0, "Mg": 0.02}, "lowest_empty_state_shares": {"O": 0.39, "Si": 0.0, "Hf": 0.61, "Sc": 0.0, "Mg": 0.0}, "threshold_shift_V": -0.526, "largest_force_left_eV_per_angstrom": 0.076, "dopants": {"Mg": {"effective_coordination_number": 3.94, "oxygen_bond_angstrom": 2.018, "share_of_its_oxygens_on_Si": 0.47, "share_of_its_oxygens_on_Hf": 0.53}, "Sc": {"effective_coordination_number": 5.11, "oxygen_bond_angstrom": 2.072, "share_of_its_oxygens_on_Si": 0.42, "share_of_its_oxygens_on_Hf": 0.73}}, "Si_O_Si_bridges": 39, "oxygens_on_one_Si": 18, "O_O_bonds": 0}, "structure_from_the_learned_potentials": {"cell_angstrom": [10.5, 10.5, 29.0], "elements": "O O O Si O O Si O O Si Si Si O O Si Si O Si O Si O Si Si Si O O Si O Si O O O Si Si O O Si O O Si O O Si O O O O O O O O O O Si O Si Si O O Si O O O O O O O O Si O O O O Hf Hf O O O O O O O O Hf Hf O O Hf O O O Hf O O O O Hf Hf O O O O Hf O Hf O O O Hf O Hf Hf O O O O O Hf Hf Hf O O O Hf Hf O O Hf O Hf O O O Hf O Hf O O O O Hf O Hf O O Sc Mg Mg Sc O O O O O O Sc O Mg O Sc Sc O O Mg O Mg O Sc Mg O O", "tags": "011011110011110001000010000011011101011110111101000011001110011110001010212112212221211212111111112222111222212212111221122122111222221121122211111111111111111111111111111", "positions_angstrom": [[9.99, 1.163, 5.213], [7.605, 2.909, 9.311], [1.239, 0.242, 14.655], [6.334, 0.602, 7.003], [10.194, 8.34, 9.227], [7.941, 10.265, 13.207], [8.633, 4.384, 13.556], [1.101, 8.443, 11.564], [8.33, 4.993, 7.705], [7.31, 4.896, 8.969], [8.56, 0.989, 12.207], [3.895, 7.359, 9.16], [6.935, 7.787, 13.16], [1.449, 2.149, 9.824], [10.016, 8.405, 7.593], [2.273, 7.023, 6.823], [2.165, 5.665, 5.925], [8.334, 8.625, 13.136], [5.89, 4.426, 8.289], [10.462, 2.546, 6.002], [2.137, 4.033, 7.994], [7.879, 7.685, 5.78], [3.656, 7.042, 13.632], [8.198, 4.75, 6.089], [9.816, 9.944, 7.093], [5.176, 10.099, 6.451], [4.969, 8.501, 6.673], [7.59, 0.715, 5.984], [5.379, 4.428, 13.471], [9.022, 8.461, 11.664], [8.616, 7.689, 7.217], [4.819, 6.543, 10.163], [9.54, 4.969, 10.656], [10.282, 7.919, 10.785], [2.608, 6.528, 8.348], [7.956, 5.537, 10.264], [9.007, 10.452, 5.768], [10.347, 6.318, 10.949], [4.626, 5.842, 12.953], [7.25, 1.33, 9.584], [2.612, 10.472, 11.835], [3.49, 7.952, 6.228], [3.256, 0.437, 16.81], [9.246, 8.328, 14.428], [8.404, 0.688, 10.607], [5.181, 3.377, 12.245], [8.546, 9.016, 5.016], [9.251, 4.209, 12.056], [6.987, 0.029, 8.368], [0.841, 7.789, 6.872], [8.214, 6.169, 5.246], [1.482, 3.083, 5.641], [3.743, 8.158, 12.409], [5.862, 1.916, 12.047], [6.249, 7.796, 5.935], [5.566, 3.624, 6.89], [0.888, 3.118, 8.728], [9.442, 5.506, 14.403], [10.065, 1.343, 12.641], [2.477, 4.132, 6.409], [10.492, 2.224, 7.585], [7.006, 4.737, 13.564], [5.877, 1.333, 10.541], [3.111, 8.593, 9.92], [4.675, 4.031, 14.838], [5.664, 2.043, 7.203], [4.088, 3.887, 6.262], [4.992, 8.235, 8.262], [2.633, 8.931, 11.397], [6.736, 4.058, 5.842], [10.312, 4.154, 9.523], [9.41, 3.754, 5.659], [3.592, 0.408, 21.97], [8.632, 0.364, 19.855], [2.179, 5.664, 22.455], [1.472, 3.947, 15.014], [2.503, 5.786, 16.541], [8.8, 2.166, 23.935], [8.802, 9.162, 23.936], [2.489, 5.542, 20.275], [1.064, 0.415, 22.17], [6.315, 3.916, 22.17], [0.742, 9.166, 23.982], [6.55, 5.688, 18.275], [10.096, 0.414, 23.562], [9.999, 1.821, 19.493], [5.108, 5.729, 19.944], [2.18, 9.164, 22.456], [2.059, 0.446, 18.375], [8.801, 5.666, 23.937], [2.036, 2.243, 13.213], [8.937, 3.708, 19.879], [7.953, 5.616, 20.07], [7.844, 3.712, 18.123], [7.847, 7.56, 18.229], [6.587, 9.218, 15.96], [4.011, 7.499, 19.915], [6.23, 2.115, 18.217], [8.843, 7.409, 21.978], [3.55, 9.162, 23.928], [8.844, 0.41, 21.979], [0.742, 2.166, 23.983], [1.12, 2.312, 18.375], [2.448, 9.179, 20.344], [1.383, 5.666, 18.427], [6.316, 0.417, 22.17], [3.591, 3.912, 21.972], [1.063, 3.914, 22.167], [4.844, 7.414, 23.557], [0.203, 7.013, 19.29], [7.432, 9.166, 22.463], [2.178, 2.166, 22.455], [7.421, 5.861, 16.377], [5.99, 2.165, 23.983], [4.942, 2.146, 19.876], [0.224, 4.141, 19.17], [7.589, 2.212, 20.323], [4.843, 0.414, 23.556], [10.096, 3.914, 23.561], [0.533, 2.146, 14.619], [2.395, 2.205, 20.279], [1.065, 7.414, 22.169], [6.317, 7.416, 22.172], [3.912, 3.952, 19.823], [4.844, 3.914, 23.556], [5.99, 5.664, 23.984], [2.507, 1.887, 16.413], [6.176, 0.38, 15.007], [5.228, 7.235, 17.797], [7.43, 2.166, 22.462], [3.549, 2.163, 23.926], [3.55, 5.666, 23.927], [0.743, 5.664, 23.982], [10.096, 7.414, 23.561], [9.947, 9.445, 19.326], [8.946, 7.638, 19.877], [3.593, 7.41, 21.971], [4.931, 9.242, 19.603], [7.634, 9.132, 20.436], [8.841, 3.913, 21.979], [7.431, 5.665, 22.464], [5.99, 9.167, 23.983], [3.637, 0.414, 19.832], [10.292, 5.473, 16.925], [0.322, 8.131, 16.719], [1.197, 8.906, 18.432], [6.533, 7.347, 15.17], [1.264, 1.492, 11.531], [0.866, 5.78, 15.147], [4.198, 0.331, 15.371], [2.123, 6.944, 14.053], [5.232, 4.028, 18.021], [9.052, 3.085, 14.497], [6.536, 1.843, 16.193], [2.572, 3.832, 18.208], [3.086, 0.708, 13.655], [10.39, 2.474, 16.695], [5.666, 7.125, 11.744], [4.574, 7.451, 14.891], [8.984, 4.049, 16.395], [3.208, 3.851, 16.15], [4.513, 0.748, 17.855], [2.768, 9.353, 16.734], [6.392, 9.074, 18.09], [7.416, 2.11, 12.556], [0.435, 9.078, 15.077], [5.195, 0.895, 13.13], [3.584, 7.524, 16.668], [9.095, 7.14, 16.658], [7.283, 0.385, 18.402], [2.634, 7.388, 18.478]]}, "structure_after_r2SCAN": {"cell_angstrom": [10.5, 10.5, 29.0], "elements": "O O O Si O O Si O O Si Si Si O O Si Si O Si O Si O Si Si Si O O Si O Si O O O Si Si O O Si O O Si O O Si O O O O O O O O O O Si O Si Si O O Si O O O O O O O O Si O O O O Hf Hf O O O O O O O O Hf Hf O O Hf O O O Hf O O O O Hf Hf O O O O Hf O Hf O O O Hf O Hf Hf O O O O O Hf Hf Hf O O O Hf Hf O O Hf O Hf O O O Hf O Hf O O O O Hf O Hf O O Sc Mg Mg Sc O O O O O O Sc O Mg O Sc Sc O O Mg O Mg O Sc Mg O O", "tags": "011011110011110001000010000011011101011110111101000011001110011110001010212112212221211212111111112222111222212212111221122122111222221121122211111111111111111111111111111", "positions_angstrom": [[9.99, 1.163, 5.213], [7.615, 2.912, 9.308], [1.191, 0.137, 14.491], [6.334, 0.602, 7.003], [10.192, 8.335, 9.221], [7.881, 10.219, 13.17], [8.562, 4.342, 13.423], [1.092, 8.434, 11.545], [8.33, 4.993, 7.705], [7.31, 4.896, 8.969], [8.494, 0.946, 12.164], [3.894, 7.343, 9.133], [6.917, 7.732, 13.079], [1.436, 2.156, 9.803], [10.016, 8.405, 7.593], [2.273, 7.023, 6.823], [2.165, 5.665, 5.925], [8.3, 8.582, 13.092], [5.89, 4.426, 8.289], [10.462, 2.546, 6.002], [2.137, 4.033, 7.994], [7.879, 7.685, 5.78], [3.596, 7.008, 13.49], [8.198, 4.75, 6.089], [9.816, 9.944, 7.093], [5.176, 10.099, 6.451], [4.969, 8.501, 6.673], [7.59, 0.715, 5.984], [5.311, 4.39, 13.315], [9.018, 8.454, 11.635], [8.616, 7.689, 7.217], [4.818, 6.508, 10.114], [9.547, 4.963, 10.606], [10.278, 7.9, 10.77], [2.608, 6.528, 8.348], [7.966, 5.557, 10.245], [9.007, 10.452, 5.768], [10.353, 6.302, 10.946], [4.542, 5.798, 12.809], [7.245, 1.33, 9.543], [2.582, 10.477, 11.707], [3.49, 7.952, 6.228], [3.193, 0.366, 16.61], [9.211, 8.269, 14.379], [8.372, 0.653, 10.569], [5.096, 3.326, 12.109], [8.546, 9.016, 5.016], [9.244, 4.138, 11.958], [6.987, 0.029, 8.368], [0.841, 7.789, 6.872], [8.214, 6.169, 5.246], [1.482, 3.083, 5.641], [3.719, 8.167, 12.325], [5.794, 1.875, 11.939], [6.249, 7.796, 5.935], [5.566, 3.624, 6.89], [0.89, 3.124, 8.709], [9.35, 5.482, 14.266], [10.0, 1.286, 12.591], [2.477, 4.132, 6.409], [10.492, 2.224, 7.585], [6.939, 4.709, 13.36], [5.84, 1.312, 10.434], [3.08, 8.578, 9.846], [4.639, 3.979, 14.691], [5.664, 2.043, 7.203], [4.088, 3.887, 6.262], [4.992, 8.235, 8.262], [2.614, 8.932, 11.314], [6.736, 4.058, 5.842], [10.318, 4.185, 9.454], [9.41, 3.754, 5.659], [3.543, 0.317, 21.738], [8.576, 0.268, 19.618], [2.13, 5.574, 22.223], [1.36, 3.899, 14.859], [2.449, 5.694, 16.351], [8.751, 2.076, 23.703], [8.753, 9.071, 23.704], [2.438, 5.451, 20.057], [1.015, 0.325, 21.938], [6.266, 3.826, 21.938], [0.694, 9.075, 23.75], [6.497, 5.589, 18.076], [10.047, 0.324, 23.33], [9.932, 1.749, 19.303], [5.06, 5.64, 19.752], [2.132, 9.074, 22.223], [1.991, 0.371, 18.155], [8.752, 5.576, 23.705], [1.985, 2.2, 13.131], [8.883, 3.616, 19.664], [7.892, 5.54, 19.846], [7.775, 3.639, 17.929], [7.824, 7.463, 17.981], [6.547, 9.139, 15.796], [3.972, 7.407, 19.69], [6.176, 2.038, 18.047], [8.795, 7.319, 21.746], [3.501, 9.072, 23.696], [8.795, 0.32, 21.747], [0.693, 2.075, 23.751], [1.056, 2.233, 18.205], [2.382, 9.1, 20.111], [1.306, 5.593, 18.219], [6.267, 0.327, 21.938], [3.542, 3.821, 21.74], [1.014, 3.824, 21.935], [4.795, 7.324, 23.325], [0.182, 6.961, 19.121], [7.383, 9.075, 22.231], [2.13, 2.075, 22.222], [7.322, 5.758, 16.179], [5.941, 2.074, 23.751], [4.874, 2.063, 19.7], [0.177, 4.066, 19.006], [7.522, 2.118, 20.09], [4.794, 0.323, 23.323], [10.047, 3.824, 23.329], [0.474, 2.049, 14.504], [2.321, 2.116, 20.06], [1.016, 7.324, 21.937], [6.268, 7.326, 21.94], [3.854, 3.872, 19.599], [4.795, 3.824, 23.324], [5.942, 5.574, 23.752], [2.433, 1.793, 16.155], [6.148, 0.294, 14.841], [5.168, 7.148, 17.62], [7.382, 2.075, 22.23], [3.5, 2.072, 23.693], [3.502, 5.576, 23.695], [0.695, 5.573, 23.75], [10.047, 7.323, 23.329], [9.859, 9.364, 19.006], [8.894, 7.547, 19.634], [3.544, 7.32, 21.738], [4.871, 9.17, 19.389], [7.588, 9.038, 20.202], [8.792, 3.823, 21.747], [7.382, 5.575, 22.232], [5.941, 9.076, 23.751], [3.574, 0.331, 19.609], [10.205, 5.383, 16.766], [0.404, 7.897, 16.476], [1.151, 8.811, 18.211], [6.457, 7.261, 15.045], [1.199, 1.448, 11.469], [0.792, 5.735, 15.004], [4.172, 0.226, 15.215], [2.06, 6.956, 13.932], [5.172, 3.936, 17.842], [8.964, 3.041, 14.358], [6.494, 1.754, 16.025], [2.504, 3.742, 17.988], [3.043, 0.666, 13.541], [10.318, 2.402, 16.538], [5.694, 7.081, 11.667], [4.528, 7.384, 14.743], [8.901, 3.976, 16.217], [3.11, 3.773, 15.939], [4.425, 0.72, 17.668], [2.712, 9.28, 16.543], [6.362, 8.974, 17.889], [7.338, 2.058, 12.487], [0.55, 8.89, 14.844], [5.135, 0.827, 12.991], [3.504, 7.438, 16.486], [9.047, 7.096, 16.361], [7.217, 0.293, 18.191], [2.585, 7.293, 18.283]]}, "run_times": ["melt and quench of 2 cells with the learned potential PET-MAD, 64 runs (171 atoms): 2,186 to 6,576 s each on 4 vCPUs (AMD EPYC, Intel Xeon).", "r²SCAN relaxation, 127 runs (171 atoms): 106 to 808 s each on 16 vCPUs (AMD EPYC, Intel Xeon).", "HSE06 single point, 4 runs (171 atoms): 643 to 748 s each on 16 vCPUs (AMD EPYC)."]}